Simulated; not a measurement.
{"material": "amorphous Si₈₇B₁₃ oxide", "family": "silicate glasses and oxynitrides", "design": {"base": "Si", "second": "B", "second_percent": 13, "third": null, "third_percent": 0, "fourth": null, "fourth_percent": 0, "nitrogen": 0}, "nominal_atomic_percent": {"B": 4.43, "O": 65.93, "Si": 29.64}, "method": "One cell of this glass, which learned potentials quenched from the melt and DFT then relaxed. One cell's values scatter about the glass's. Springs kept the hot anions from pairing. So fast a quench leaves more disorder than a real glass has, and the composition may really crystallise or unmix. VASP then calculated the cells in r²SCAN+rVV10 at one k-point, without spin. A cell counts as relaxed if no force is over 0.15 eV/Å. A learned potential proposes how the ions follow a strain or a field, and directions in which it slides are pinned. That can leave one cell's modulus a fifth too high. The moduli are Voigt's averages, an upper bound. Neighbours are counted within 1.32 times the cation's usual distance to its three nearest anions, and their means are over the cations. The mean bond length averages each kind of bond's median. The formation energy is from the elements' crystals and molecules, whose runs had their own cutoff and k-meshes, with no correction. The electrons' responses are plain r²SCAN's. The spectrum is of independent electrons on a finer mesh, with the empty bands raised by HSE06's shift. Tauc's line is fitted where α is 30,000 to 200,000 per cm, and no gap is given where it ends well below the cells' lowest transitions. The index is at 633 nm, from ε∞ in a finite field, with that spectrum's dispersion.", "check_against_measurements": {"summary": "Against measurements on dense films and bulk glasses of oxides and oxynitrides, this method's mean error, and its root-mean-square error in a change, were: density 1% low and 5% (45 cases); Young's modulus 18% low and 21% (29 cases); index 1% high and 3% (34 cases); dielectric constant κ 3% low and 37% (76 cases); Tauc gap 13% low and 23% (31 cases, and 1 with no value). Over amorphous materials of all sorts, they were 1% high and 2% for 50 bond lengths, and 1% high and 13% for 53 coordination numbers. No formation energy or thermal conductivity was compared.", "properties": {"density": {"bar": "met", "least_change_taken_as_resolved": "12%"}, "Young's modulus": {"bar": "missed, with an error in a change of 21% (23% among films), against a bar of 11% and 64% for predicting no change", "least_change_taken_as_resolved": "26%"}, "refractive index": {"bar": "missed, with an error in a change of 4.1% among films, against a bar of 3.5% and 19% for predicting no change", "least_change_taken_as_resolved": "7%"}, "dielectric constant κ": {"bar": "missed, with an error in a change of 37% (45% among films), against a bar of 15% and 90% for predicting no change", "least_change_taken_as_resolved": "57%"}, "Tauc gap": {"bar": "missed, with an error in a change of 23%, against a bar of 9% and 39% for predicting no change", "least_change_taken_as_resolved": "26%"}, "mean bond length": {"bar": "missed, with an error in a change of 2.7% among films, against a bar of 2% and 22% for predicting no change", "least_change_taken_as_resolved": "4%"}, "mean coordination number": {"bar": "missed, with an error in a change of 13% (15% among films), against a bar of 10% and 69% for predicting no change", "least_change_taken_as_resolved": "17%"}}}, "caution": "Some of these results are doubtful; see the notes after them.", "atoms_in_the_cell": {"B": 4, "O": 66, "Si": 30}, "density_g_per_cm3": 2.065, "youngs_modulus_gpa": 60.608, "mean_coordination": 3.882, "mean_bond_length_angstrom": 1.596, "formation_energy_ev_per_atom": -2.934, "bulk_modulus_gpa": 36.841, "shear_modulus_gpa": 24.722, "failures": [], "structure_from_the_learned_potential": {"cubic_cell_side_angstrom": 11.606, "positions_angstrom": {"B": [[2.619, 3.588, 6.108], [11.286, 2.631, 8.57], [6.516, 5.137, 0.346], [3.523, 8.649, 5.387]], "O": [[3.055, 4.851, 5.916], [6.085, 5.371, 1.628], [8.309, 10.722, 2.062], [4.035, 9.459, 4.43], [3.373, 7.313, 5.144], [0.445, 1.237, 6.513], [7.023, 3.942, 3.65], [2.684, 0.669, 5.696], [6.717, 6.395, 8.518], [10.484, 6.228, 11.563], [7.139, 1.374, 7.275], [8.011, 1.534, 3.149], [9.884, 10.016, 10.417], [8.675, 8.042, 0.314], [1.945, 7.371, 8.073], [4.523, 7.744, 8.291], [6.428, 9.352, 3.435], [11.059, 10.628, 3.768], [1.425, 1.875, 11.562], [8.5, 10.367, 4.592], [0.875, 2.872, 9.192], [10.324, 0.894, 2.094], [10.556, 3.62, 7.932], [11.072, 10.538, 7.95], [10.469, 8.986, 5.668], [9.749, 6.589, 4.741], [2.915, 11.379, 11.115], [9.942, 0.049, 6.059], [5.62, 2.226, 2.34], [6.058, 1.921, 4.975], [5.513, 2.804, 9.046], [3.368, 1.187, 1.575], [2.974, 9.589, 9.17], [11.217, 6.857, 6.969], [1.739, 3.094, 5.188], [4.8, 5.415, 3.931], [10.681, 1.375, 8.574], [0.957, 4.406, 11.341], [8.28, 8.248, 9.382], [7.767, 5.58, 11.542], [8.207, 1.046, 0.486], [3.272, 3.401, 10.378], [10.128, 4.014, 10.378], [7.042, 0.872, 9.817], [9.161, 6.026, 2.133], [5.685, 0.32, 0.489], [1.078, 11.434, 1.609], [5.279, 6.025, 6.438], [0.268, 5.806, 9.335], [9.122, 5.712, 8.707], [2.511, 0.477, 8.499], [3.155, 9.203, 6.582], [0.778, 10.685, 10.095], [11.391, 8.32, 9.204], [4.748, 0.814, 7.188], [6.0, 11.003, 5.475], [7.392, 10.21, 11.04], [3.032, 2.799, 7.166], [8.637, 7.522, 6.923], [7.216, 6.474, 3.825], [4.985, 11.437, 3.04], [0.777, 1.214, 3.778], [5.677, 4.487, 11.083], [8.861, 8.361, 3.047], [8.062, 3.222, 8.89], [4.421, 5.191, 8.868]], "Si": [[0.39, 7.077, 8.371], [7.082, 0.188, 11.267], [3.194, 1.16, 7.185], [10.026, 7.483, 6.075], [9.375, 4.136, 8.936], [11.156, 9.893, 9.432], [6.26, 5.307, 3.236], [2.318, 10.961, 9.675], [6.024, 0.856, 6.2], [4.92, 0.867, 1.812], [5.207, 6.314, 8.025], [8.548, 9.127, 10.711], [6.685, 2.379, 3.552], [8.188, 6.989, 8.383], [4.12, 5.891, 5.319], [6.934, 2.067, 8.748], [8.759, 6.817, 3.481], [0.008, 0.202, 2.783], [10.036, 10.403, 5.034], [5.345, 10.334, 4.139], [9.004, 6.465, 0.576], [1.374, 1.518, 5.219], [1.679, 3.143, 10.594], [4.722, 3.958, 9.871], [3.12, 8.47, 8.032], [11.278, 5.138, 10.684], [7.987, 9.677, 3.24], [8.733, 0.683, 1.968], [2.157, 0.632, 0.672], [10.911, 0.402, 7.3]]}}, "structure_relaxed_by_dft": {"cubic_cell_side_angstrom": 11.601, "positions_angstrom": {"B": [[2.617, 3.59, 6.114], [11.276, 2.63, 8.567], [6.513, 5.131, 0.34], [3.517, 8.655, 5.384]], "O": [[3.054, 4.852, 5.91], [6.094, 5.363, 1.627], [8.316, 10.712, 2.049], [4.029, 9.467, 4.424], [3.402, 7.312, 5.159], [0.442, 1.219, 6.518], [7.034, 3.94, 3.654], [2.687, 0.675, 5.697], [6.714, 6.403, 8.52], [10.478, 6.225, 11.56], [7.143, 1.371, 7.267], [8.001, 1.517, 3.148], [9.884, 10.01, 10.438], [8.663, 8.042, 0.326], [1.945, 7.366, 8.071], [4.522, 7.745, 8.244], [6.424, 9.345, 3.419], [11.053, 10.626, 3.769], [1.421, 1.866, 11.545], [8.492, 10.371, 4.579], [0.873, 2.871, 9.183], [10.324, 0.897, 2.096], [10.544, 3.619, 7.929], [11.049, 10.529, 7.957], [10.456, 8.981, 5.665], [9.744, 6.577, 4.743], [2.921, 11.371, 11.116], [9.925, 0.049, 6.061], [5.614, 2.24, 2.342], [6.048, 1.917, 4.971], [5.506, 2.807, 9.026], [3.363, 1.2, 1.572], [2.977, 9.584, 9.162], [11.211, 6.851, 6.97], [1.722, 3.095, 5.208], [4.801, 5.401, 3.926], [10.669, 1.374, 8.573], [0.961, 4.399, 11.339], [8.281, 8.252, 9.386], [7.761, 5.583, 11.526], [8.209, 1.051, 0.479], [3.271, 3.389, 10.362], [10.124, 4.008, 10.377], [7.036, 0.877, 9.807], [9.147, 6.017, 2.131], [5.682, 0.338, 0.487], [1.082, 11.426, 1.612], [5.295, 5.99, 6.433], [0.27, 5.798, 9.334], [9.118, 5.718, 8.717], [2.516, 0.482, 8.503], [3.118, 9.212, 6.57], [0.784, 10.676, 10.089], [11.38, 8.314, 9.202], [4.755, 0.797, 7.188], [6.004, 10.991, 5.465], [7.384, 10.213, 11.035], [3.049, 2.799, 7.167], [8.632, 7.522, 6.923], [7.21, 6.475, 3.828], [4.992, 11.439, 3.03], [0.779, 1.213, 3.782], [5.673, 4.472, 11.077], [8.863, 8.355, 3.049], [8.054, 3.226, 8.884], [4.418, 5.2, 8.87]], "Si": [[0.391, 7.071, 8.372], [7.077, 0.198, 11.259], [3.205, 1.159, 7.189], [10.022, 7.477, 6.073], [9.367, 4.14, 8.936], [11.147, 9.886, 9.44], [6.263, 5.301, 3.233], [2.324, 10.956, 9.674], [6.028, 0.847, 6.194], [4.915, 0.881, 1.81], [5.211, 6.31, 8.015], [8.541, 9.128, 10.719], [6.684, 2.378, 3.553], [8.185, 6.995, 8.387], [4.127, 5.881, 5.316], [6.929, 2.071, 8.737], [8.756, 6.81, 3.482], [0.013, 0.202, 2.785], [10.027, 10.4, 5.032], [5.344, 10.33, 4.126], [8.995, 6.462, 0.574], [1.368, 1.516, 5.226], [1.678, 3.138, 10.582], [4.718, 3.957, 9.86], [3.113, 8.472, 8.017], [11.276, 5.133, 10.685], [7.984, 9.671, 3.229], [8.734, 0.683, 1.962], [2.156, 0.631, 0.671], [10.894, 0.398, 7.304]]}}, "notes_on_the_results": {"known_limit": "Over the 6 cells of amorphous Si₈₇B₁₃ oxide, 2 of the 26 B atoms have only two neighbours. The learned potential's fast quench often leaves such atoms, so boron's coordination here, and the properties that depend on it, needn't be a real glass's."}, "run_times": ["melt and quench on the learned potential PET-MAD-S 1.6 (with VASP's single points, to correct its pressure), 5 runs (97 to 102 atoms): 2,701 to 5,239 s each on 4 vCPUs (AMD EPYC, Intel Xeon).", "r²SCAN+rVV10 relaxation in VASP, 6 runs (97 to 102 atoms): 236 to 524 s each on 16 vCPUs (AMD EPYC, Intel Xeon).", "r²SCAN response to a field in VASP, 4 runs (97 to 102 atoms): 847 to 1,665 s each on 16 vCPUs (AMD EPYC, Intel Xeon).", "r²SCAN response to a field in VASP (again, by damped steps, as the Born charges had missed their sum rule), 4 runs (97 to 102 atoms): 1,022 to 1,862 s each on 16 vCPUs (AMD EPYC, Intel Xeon).", "r²SCAN+rVV10 force constants in VASP, 4 runs (97 to 102 atoms): 443 to 650 s each on 16 vCPUs (AMD EPYC).", "r²SCAN+rVV10 elastic constants in VASP, 6 runs (97 to 102 atoms): 584 to 1,221 s each on 16 vCPUs (AMD EPYC, Intel Xeon).", "HSE06 levels in VASP, 4 runs (97 to 102 atoms): 112 to 153 s each on 16 vCPUs (AMD EPYC, Intel Xeon).", "r²SCAN optical spectrum in VASP, 4 runs (97 to 102 atoms): 346 to 620 s each on 16 vCPUs (AMD EPYC, Intel Xeon).", "melt and quench on the learned potential PET-MAD-S 1.6 (97 atoms): 2,787 s on 4 vCPUs (Intel Xeon)."]}